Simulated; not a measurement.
{"step": "the O vacancy + H₂ → 2 H on its cations", "site": "a vacancy of O", "place": "0.8 Å into the amorphous Al₂O₃ from interface 1, the Si face, (0001), of 4H-SiC under Al₂O₃", "stack": "Al₂O₃ on 4H-SiC(0001)", "series": ["the reactions of one O vacancy (at O156, a vacancy of O) in a stack of Al₂O₃ on 4H-SiC(0001), by the reagent"], "model": "The clean cell has 285 atoms and is 11.1 × 11.1 Å in the plane. It repeats 12 Å of 4H-SiC and 12 Å of amorphous Al₂O₃, with no vacuum. The cell is a periodic stack of 12 Å of 4H-SiC(0001), at its own r²SCAN lattice in the plane, and 12 Å of amorphous Al₂O₃, of about 3.1 g/cm³. The channel's two faces have 13 Si–O, 7 C–Al, 6 C–O, 2 C–H and 2 Si–H bonds. The film has just enough oxygen to close every shell. The learned potentials NEP89 and PET-MAD melted the film and cooled it over about 90 ps, with restraints that kept the faces' chosen bonds, the layers and a small dipole, and kept it from crystallising. It was chosen from several such quenches for a clean gap and a weak field in the channel, in r²SCAN. r²SCAN made and undid 12 defects in it, to let it settle, and relaxed its atoms and its period. A real interface has many local structures, and this is only one model. The disorder of so small a cell leaves a built-in field of about 0.9 V/nm in the film, in HSE06, which shifts its levels with depth.", "method": "Plane-wave PAW DFT in our DFT code, with waves that fade out about a cutoff of 510 eV and end at 561, the one k-point (¼, ¼, ¼) and 0.01 eV of Gaussian smearing. A model of springs sketched routes for this step, with its possible partners and the sides from which they meet. PET-MAD and another learned potential followed those, and proposed 3 routes. The meta-GGA r²SCAN took a single point at each one's top, and relaxed the ends of the lowest 2, with all atoms free in a fixed lattice. It ran a climbing-image nudged elastic band of five inner images on 2 of them, and the one with about the lowest top is given, with a preference for the named bonds and for low ends. The screened hybrid HSE06 then relaxed that route's ends and band again. The values in the double range-separated hybrid HISS are single points on HSE06's structures. The values in r²SCAN+rVV10 and the GGA RPBE are single points on r²SCAN's structures. The periodic images of each stage's fitted dipole are removed by this study's own model of layered dielectrics. Every functional's start, top and end were solved with a search for lower electronic states. This is one step at one site of one model, and another mechanism can be lower. The energies have no vibrations, tunnelling or temperature.", "known_errors": "Against 10 measured activation energies of H₂'s reaction with dangling bonds and of the H's loss, with zero-point terms, HSE06 was 0.35 eV off on average (16% of their size). That missed our marks, but beat predicting no change between like cases. The others' mean misses were: HISS 0.36 eV (17%), r²SCAN 0.39 eV (18%). At the Si and Ge of a channel, its barriers counted from H₂ in the gas were on average 0.33 eV too low (21%), and its energies to free an H atom 0.48 eV too high (18%). Some of the measured barriers count from H₂ dissolved in the oxide, which could move that first error by 0.1 eV (6%) either way. Those are all in Si, SiGe, SiC or SiO₂, and no other material's, passivant's or step's energy was checked. In 162 cases drawn at random, a wider search from another seed found a top over 0.1 eV lower in r²SCAN for 11, by up to 1.05 eV (65% of its barrier). In 124 cases, VASP's r²SCAN barrier on the same structures differed by 0.01 eV on average (0.9%). A site alone was relaxed once from the clean stack's structure, with no search for lower forms. ", "notes": ["The two paths differ in whether Al197–O211, O211–Al253 and Al234–O242 change, so some of the functionals' spread may come from that."], "conventions": "The reaction energy is the end's less the start's. Each is this route's own local minimum, with the reactants or the products side by side, and their lowest form can lie well under it. Atoms keep their numbers in the clean stack, but for added ones and the site's own H, which follow those, and z runs across the layers. Each near atom is given in one periodic image, so a bond may cross the cell's edge. An IAO charge is an atom's charge in our DFT code's intrinsic atomic orbitals.", "bonds_in_HSE06": {"broken": ["Al197–O211", "H286–H287"], "formed": ["Si141–H287", "Al197–H286", "O211–Al253", "Al234–O242"]}, "barrier_eV": {"HSE06": 0.98, "HISS": 1.01}, "reverse_barrier_eV": {"HSE06": 1.49, "HISS": 1.73}, "reaction_energy_eV": {"HSE06": -0.51, "HISS": -0.72}, "agreement_of_the_functionals": {"spread_of_the_barrier": "0.13 eV, or 13% of HSE06's barrier", "all_give_the_reaction_energy_one_sign": true}, "paths": {"HSE06": {"distance_along_it_angstrom": [0.0, 1.05, 3.05, 4.64, 5.55, 7.09, 8.75], "uncorrected_energy_eV": [0.0, 0.0, 0.33, 0.64, 0.64, 0.98, -0.51], "lengths_angstrom": {"Si141–H287": [4.54, 5.19, 4.6, 3.61, 2.77, 2.02, 1.47], "Al197–O211": [1.93, 1.93, 1.96, 1.97, 1.98, 2.02, 2.54], "Al197–H286": [3.62, 3.15, 3.02, 2.91, 2.7, 1.78, 1.53], "O211–Al253": [2.43, 2.42, 2.09, 2.06, 2.08, 2.03, 1.92], "Al234–O242": [2.68, 2.68, 2.52, 2.5, 2.5, 2.43, 2.23], "H286–H287": [0.74, 0.74, 0.75, 0.75, 0.75, 0.87, 1.77]}}}, "rates": {"about": "Estimates as (kT/h) exp(−barrier/kT), with any zero-point term above, and with no entropy or tunnelling. They are for atoms that already lie as at that end, so the supply of a reactant isn't in them. A barrier under 0.15 eV has none, nor has a path with no top between its ends, or an end that is held or that lies over a dip. The isotope ratio is from the harmonic partition functions of the modes above. An error of 0.1 eV is a factor of 18 at 125 °C, and of 6 at 400 °C.", "forward at 125 °C": {"log10_per_second": {"HSE06": 0.2, "HISS": -0.2}, "spread_in_decades": 1.6, "rate_over_that_with_D_for_every_moving_H": 1.6}, "forward at 400 °C": {"log10_per_second": {"HSE06": 5.6, "HISS": 5.4}, "spread_in_decades": 0.9, "rate_over_that_with_D_for_every_moving_H": 1.8}, "reverse at 125 °C": {"log10_per_second": {"HSE06": -5.5, "HISS": -8.5}, "spread_in_decades": 5.1, "rate_over_that_with_D_for_every_moving_H": 1.6}, "reverse at 400 °C": {"log10_per_second": {"HSE06": 2.3, "HISS": 0.5}, "spread_in_decades": 3.0, "rate_over_that_with_D_for_every_moving_H": 1.5}}, "electrons_in_HSE06": {"gap of 4H-SiC, eV": 3.13, "start": {"iao_charges": {"H286": -0.01, "H287": 0.03, "Si141": 0.57, "Al197": 1.1}, "localised orbitals over the valence edge of 4H-SiC": [{"eV": 0.35, "spin": "both", "filling": 1.0, "largest_shares": {"Si141": 0.36, "Al197": 0.14, "C132": 0.07, "C125": 0.07}}]}, "top": {"iao_charges": {"H286": -0.04, "H287": 0.05, "Si141": 0.48, "Al197": 1.24}, "localised orbitals over the valence edge of 4H-SiC": [{"eV": 1.24, "spin": "both", "filling": 1.0, "largest_shares": {"Si141": 0.3, "H287": 0.16, "H286": 0.12, "C125": 0.06}}]}, "end": {"iao_charges": {"H286": -0.23, "H287": -0.14, "Si141": 0.96, "Al197": 1.08}}}, "ends_in_HSE06": {"start": [{"atom": "H286", "bonds_angstrom": {"H287": 0.742}}, {"atom": "H287", "bonds_angstrom": {"H286": 0.742}}, {"atom": "Si141", "bonds_angstrom": {"C132": 1.917, "C125": 1.931, "C129": 1.976}, "bond_angles_degrees": [101.2, 103.6, 108.1]}, {"atom": "Al197", "bonds_angstrom": {"O159": 1.839, "O152": 1.912, "O211": 1.927, "O238": 1.998}, "bond_angles_degrees": [77.6, 79.3, 96.2, 110.3, 113.1, 134.1]}], "end": [{"atom": "H286", "bonds_angstrom": {"Al197": 1.533}}, {"atom": "H287", "bonds_angstrom": {"Si141": 1.469}}, {"atom": "Si141", "bonds_angstrom": {"H287": 1.469, "C129": 1.863, "C125": 1.876, "C132": 1.892}, "bond_angles_degrees": [100.4, 105.6, 110.2, 111.3, 112.9, 115.9]}, {"atom": "Al197", "bonds_angstrom": {"H286": 1.533, "O238": 1.797, "O159": 1.841, "O152": 1.852}, "bond_angles_degrees": [86.2, 95.3, 110.0, 111.7, 115.2, 132.7]}]}, "near_atoms_in_HSE06_angstrom": {"start": {"H287": [-0.39, -2.73, 1.13], "H286": [-0.53, -3.05, 1.79], "Al197": [-1.59, 0.18, 0.54], "Si141": [0.14, 0.75, -1.73], "O211": [-0.65, -0.09, 2.2], "O162": [1.15, -2.29, -0.3], "O159": [-2.07, -1.4, -0.28], "C132": [-0.21, -0.97, -2.52], "O285": [1.7, 1.54, 1.66], "O152": [-2.55, 1.65, -0.23], "Si144": [-1.92, -1.45, -1.94], "Al248": [0.72, 2.98, 0.92], "O165": [3.29, 0.15, -0.33], "O278": [-1.02, 2.51, 1.77], "C125": [-1.04, 2.04, -2.56], "C129": [1.88, 1.27, -2.51], "Si137": [-2.72, 1.56, -1.92], "O238": [-3.08, -0.47, 1.7], "O160": [2.23, 2.99, -0.3], "O157": [-0.57, 3.69, -0.28], "Al175": [2.35, -3.15, 0.67], "Al281": [-1.97, -0.97, 3.16], "Al253": [-1.47, 1.89, 3.35], "Si145": [2.33, 2.99, -1.97], "Al221": [-3.81, -2.13, 0.79], "Si117": [-0.19, -0.94, -4.41], "H158": [-1.06, -4.41, -0.45], "O215": [1.9, -3.75, 2.37], "O196": [-1.28, -2.57, 3.97], "O242": [-2.31, 0.53, 4.12], "O199": [-2.97, -3.53, 1.87], "Si110": [-1.03, 2.02, -4.43], "Al185": [-2.97, -3.42, 3.62], "Al234": [-2.93, 2.61, 5.7]}, "top, those over 0.1 Å from the start": {"H287": [0.0, 0.0, 0.0], "H286": [-0.16, -0.69, 0.51], "Al197": [-1.77, 0.06, 0.67], "Si141": [0.26, 0.83, -1.82], "O211": [-0.8, 0.14, 2.44], "O159": [-2.21, -1.44, -0.28], "O152": [-2.44, 1.52, -0.23], "O278": [-0.99, 2.63, 1.78], "C129": [1.95, 1.29, -2.6], "O238": [-3.11, -0.51, 1.79], "Al281": [-2.05, -0.91, 3.33], "O242": [-2.44, 0.62, 4.25]}, "end, those over 0.1 Å from the start": {"H287": [0.45, 1.11, -0.57], "H286": [-0.43, -0.07, 0.4], "Al197": [-1.95, 0.08, 0.55], "Si141": [0.28, 0.84, -2.01], "O211": [-0.71, 0.1, 2.77], "O159": [-2.38, -1.49, -0.3], "C129": [1.97, 1.3, -2.64], "O238": [-3.11, -0.44, 1.83], "Al281": [-2.03, -0.88, 3.39], "Al253": [-1.38, 1.8, 3.35], "O242": [-2.51, 0.69, 4.3], "Al234": [-2.92, 2.48, 5.57]}}, "run_times": ["r²SCAN relaxation in our DFT code (285 atoms): 49 s on 16 vCPUs (AMD EPYC).", "r²SCAN single point with a search for lower states in our DFT code (285 atoms): 80 s on 16 vCPUs (AMD EPYC).", "sketches of the reaction's routes from a model of springs: 4 s on 2 vCPUs (Intel Xeon).", "searches for saddles and their ends with a learned potential, and not DFT (286 atoms): 50 s on one shared H100.", "r²SCAN single point in our DFT code, 3 runs (286 atoms): 43 to 102 s each on 16 vCPUs (AMD EPYC 9755, Intel Xeon, Intel Xeon 6975P-C).", "r²SCAN relaxation of a reaction's end in our DFT code, 3 runs (284 to 286 atoms): 100 to 123 s each on 16 vCPUs (AMD EPYC 9755, Intel Xeon).", "search of the reaction's routes with the learned potential PET-MAD (286 atoms): 1,049 s on 16 vCPUs (AMD EPYC).", "r²SCAN relaxation of a reaction's end in our DFT code, 3 runs (286 atoms): 11 to 20 s each on one H100.", "r²SCAN elastic band in our DFT code, 2 runs (286 atoms): 45 to 59 s each on one H100.", "r²SCAN single point with a search for lower states in our DFT code, 4 runs (284 to 286 atoms): 11 to 20 s each on one H100.", "HSE06 relaxation in our DFT code (285 atoms): 221 s on 16 vCPUs (AMD EPYC).", "HSE06 single point with a search for lower states in our DFT code (285 atoms): 33 s on one H200.", "HSE06 relaxation of a reaction's end in our DFT code, 3 runs (284 to 286 atoms): 15 to 34 s each on one H100.", "HSE06 elastic band in our DFT code (286 atoms): 134 s on one H100.", "HSE06 single point with a search for lower states in our DFT code, 4 runs (284 to 286 atoms): 29 to 42 s each on one H100.", "HISS single point with a search for lower states in our DFT code, 4 runs (284 to 286 atoms): 43 to 83 s each on one H100.", "HISS single point with a search for lower states in our DFT code (285 atoms): 75 s on one H200.", "RPBE single point with a search for lower states in our DFT code, 4 runs (284 to 286 atoms): 10 to 12 s each on one H100.", "RPBE single point with a search for lower states in our DFT code (285 atoms): 59 s on 16 vCPUs (AMD EPYC).", "r²SCAN+rVV10 single point with a search for lower states in our DFT code, 4 runs (284 to 286 atoms): 10 to 14 s each on one H100.", "r²SCAN+rVV10 single point with a search for lower states in our DFT code (285 atoms): 79 s on 16 vCPUs (AMD EPYC).", "r²SCAN displacements of hydrogen in our DFT code, 3 runs (286 atoms): 210 to 422 s each on 16 vCPUs (AMD EPYC, AMD EPYC 9755, Intel Xeon)."]}